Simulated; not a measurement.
{"formula": "Cd3ZnTe4", "space_group": "I-42m", "property": "point defect", "of": {"defect": "Zn on Cd's site", "site": ["Cd", "4d", 0, 0.5, 0.25]}, "method": {"name": "HSE06 supercell at one k-point, with the atoms held where r²SCAN+rVV10 left them after a search in PBEsol, and corrected for its size", "program": "VASP 6.6.1, with our DFT code for the band gap and the permittivities, and pydefect 0.10.1 for the correction", "known_error": "This sort of defect wasn't checked systematically, but donors' levels deeper than 0.1 eV were 0.3 eV from measured ones on average, and anion vacancies' 0.5 eV."}, "notes": ["Charges from +2 to −2 were calculated, in a supercell of 48 atoms whose images lie 12.0 Å apart. There, at one mean-value k-point, away from Γ, VASP relaxed 14 defect structures with PBEsol, and then, with r²SCAN+rVV10, the best at each charge that the defect held. A relaxation stops, often at its first step in the second functional, once it is predicted to gain under 4 meV more in the first or 8 meV in the second, and that gain is counted. One that runs out of steps may have up to 50 meV left. The size correction (after Kumagai and Oba) uses a static permittivity of 10.4 to 10.5 by axis. Of two sites it is on the one that is lowest at a charge of 0, by 0.05 eV in PBEsol. Its other charges were started only there, and on another site its levels may differ.", "An electron that might trap itself beside it wasn't sought. Only the nearest neighbours are listed, so longer bonds may be left out.", "The remaining notes are on the crystal's structure and ground state.", "The gap in r²SCAN+rVV10 is typically 20 to 30% too narrow, by our tests.", "With spin–orbit coupling a gap in r²SCAN+rVV10 is usually too narrow, so it needn't be nearer the real one than the gap without."], "values": {"host_band_gap_eV": 1.71, "stable_charges": [0], "transition_levels": []}, "structure": {"cell": {"a": 6.409, "c": 12.79}, "sites": [["Cd", "2a", 0, 0, 0], ["Cd", "4d", 0, 0.5, 0.25], ["Zn", "2b", 0, 0, 0.5], ["Te", "8i", 0.2377, 0.2377, 0.3803]], "relaxed_in": "r²SCAN+rVV10", "starting_structure": "a calculated one from the Alexandria database"}, "ground_state": {"method": "r²SCAN+rVV10", "program": "our DFT code", "energy_above_hull_meV_per_atom": 4, "magnetic_order": "none"}, "notes_on_the_results": {"notes": ["VASP then ran HSE06 on one of the defect's structures and on the perfect cell, with the atoms held. Those are the states that were stable in r²SCAN or might become so, and the hybrid hasn't tested any other charge. The valence-band top is the perfect cell's highest level, moved by r²SCAN's step from its k-point to the true top, and the gap of 1.7 eV is HSE06's by our DFT code. These values leave out spin–orbit coupling, which narrows the ground state's gap by 0.27 eV.", "The defect is neutral at every Fermi level, with no level found in the gap. No positive state was found to be stable in the gap. No negative state was found to be stable in the gap.", "Counting from the valence-band top, the study from r²SCAN+rVV10's energies, in the same gap, has no level in the gap.", "At a charge of 0, it has 4 Te at 2.67 Å, where Cd had 4 Te at 2.81 Å."]}, "run_times": {"this_property": ["Our DFT code, r²SCAN single point, 2 runs (8 atoms): 5 s (32 k-points) and 12 s (147 k-points) on 4 vCPUs (Intel Xeon).", "Our DFT code, r²SCAN single point with band energies, 3 runs (8 atoms): from 6 s (32 k-points, bands at 3 k-points) to 19 s (32 k-points, bands at 39 k-points) on 4 vCPUs, summing to 40 s.", "Our DFT code, HSE06 single point (8 atoms, 75 k-points): 46 s on 16 vCPUs (Intel Xeon).", "Our DFT code, r²SCAN DFPT Γ-point phonons, permittivity and Born charges with their ground state (8 atoms, 5×5×5 k-mesh, 7×7×7 k-mesh for the density and further k-points of its own for the field's response): 4.1 min on 4 vCPUs (Intel Xeon 6975P-C).", "pydefect, finite-size charge corrections, 13 runs: 2 to 3 s each on 4 vCPUs (AMD EPYC), summing to 37 s.", "Its runs, timed or not, include those on the perfect crystal, and the semilocal search for the defect's structures."]}}